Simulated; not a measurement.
{"formula": "Nb2PdSe2S4", "space_group": "C2/m", "property": "plasma frequency and Fermi velocity", "method": {"name": "r²SCAN+rVV10", "program": "The DFT code and BoltzTraP2 26.3.1", "known_error": "In our tests on 28 metals, its plasma frequencies missed the measured ones by 13% in the median and were mostly too high, most of all in the magnets Fe and FeSn, at 1.7 and 2.6 times the measured."}, "notes": ["BoltzTraP2 interpolated the bands from 908 irreducible k-points. The sums over the Fermi surface are at 300 K, without spin–orbit coupling. The plasma frequency is Drude's, unscreened. All electrons are taken to have one mean free path λ, which isn't calculated. Correlations that make electrons heavier are left out."], "values": {"plasma_frequency_eV": 2.14, "rms_fermi_velocity_1e5_m_per_s": 4.75, "resistivity_times_mean_free_path_1e-16_ohm_m2": 54.0, "lowest_plasma_frequency_eV": 0.45, "highest_plasma_frequency_eV": 3.51, "resistivity_times_mean_free_path_along_best_axis_1e-16_ohm_m2": 20.8, "resistivity_times_mean_free_path_along_worst_axis_1e-16_ohm_m2": 759}, "structure": {"cell": {"a": 12.132, "b": 3.296, "c": 10.108, "beta": 115.3}, "sites": [["Pd", "2a", 0, 0, 0], ["Nb", "4i", 0.3239, 0, 0.7174], ["Se", "4i", 0.3452, 0, 0.4583], ["S", "4i", 0.0097, 0, 0.2367], ["S", "4i", 0.2125, 0, 0.1229]], "relaxed_in": "r²SCAN+rVV10", "starting_structure": "a calculated one from the Open Quantum Materials Database"}, "ground_state": {"method": "r²SCAN+rVV10", "program": "dft", "energy_above_hull_meV_per_atom": 15, "magnetic_order": "none"}, "notes_on_the_results": {"notes": ["The plasma frequency is 3.51 eV along b, 1.08 at 3° from the normal to the ab plane and 0.45 at 3° from a, with a root mean square of 2.14. On their own k-mesh, these sums have 0.16 states per eV and atom at the Fermi level.", "The resistivity times λ is 20.8 × 10⁻¹⁶ Ω m² along b, 160 normal to the ab plane and 759 along a, with a harmonic mean of 54.0."]}, "run_times": {"this_property": ["r²SCAN+rVV10 single point with band energies, 5 runs (9 atoms, 288 k-points): from 11 s (bands at 125 k-points) to 21 s (bands at 908 k-points) on 16 vCPUs (AMD EPYC), summing to 69 s.", "BoltzTraP2, band interpolation and Boltzmann transport, 3 runs (9 atoms, 4 bands): from 3 s (125 irreducible k-points) to 6 s (908 irreducible k-points) on 4 vCPUs (AMD EPYC), summing to 12 s.", "Together these used 19 vCPU-minutes."]}}